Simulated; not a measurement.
{"material": "LaTe on GaN(10-10)", "family": "contacts to nitride semiconductors", "design": {"semiconductor": "GaN", "face": "(10-10)", "contact": "LaTe"}, "name": "LaTe on GaN(10-10)", "semiconductor": "GaN", "semiconductor_face": "(10-10)", "contact": "LaTe", "contact_structure": "relaxed from COD 4344351", "contact_space_group": "Fm-3m", "spin": "none, so any magnetic order is left out", "terminating_element": null, "segregated_element": null, "method": "Periodic cells of alternating semiconductor and contact, each with two interfaces and its own orientation of the contact, which takes the strain. The learned potential PET-MAD chose each cell's endings and arrangement. Our DFT code then relaxed all but the semiconductor's middle in r²SCAN (PAW, 480 eV). A barrier joins r²SCAN's Fermi level to the bulk's HSE06 band edges through the electrostatic potential in that middle, with spin–orbit coupling in the valence edge. It and the interface energy are means of the cell's two interfaces. The interface energy is against the bulk semiconductor and the strained contact, whose strain energy is the learned potential's, at the chemical potentials given, which are in the middle of any range that is left free, and against the pure element for any added atoms. That with no reservoir has each cell at the potentials that favour it least, of those that the two crystals allow. A relaxation has settled once its forces are under 0.12 eV/Å and the next step promises under 0.03 eV, or once they are under 0.35 eV/Å and two steps have gained under 0.03 eV.", "check_against_measurements": {"summary": "This method failed its comparison with measurements on such contacts. Against published electron barriers of 13 contacts on GaN and AlN, it was 1.16 eV off (root mean square), though studies of n-type and p-type layers differ by more than that among themselves. Within one study, the difference between two contacts was 1.00 eV off, which is worse than the 0.42 eV of predicting none. AlGaN₂, BN, most compounds and interface energies are unchecked. That comparison came before the search was made to favour stoichiometric faces, and a rerun of most of its cases was still worse than predicting none. The calculated gaps of GaN and AlN are 3.15 and 5.61 eV, against a measured 3.43 (Liu et al., MRS Proceedings) and 6.02 (Physical Review B 82, 075208, 2010). So these values are this method's, and aren't known to be a real contact's.", "properties": {}}, "notes": ["with one cell, the barrier is that of the arrangement found, and another search could give a different one", "every interface is clean and at 0 K; the search lets the outer 3 to 4 Å of each crystal mix, which for a reactive metal can take up most or all of the contact, as that may be only 11 Å thick", "the search is short and can miss the lowest arrangement, and the barriers have no image lowering or band bending", "the k-mesh is shifted to leave out the zone's centre, so states at a band's very edge aren't sampled; a negative barrier means that the Fermi level lies in the band, and its size is rough", "VASP supplied the band edges' small steps from the k-mesh to the true extrema, and the spin–orbit shift", "in choosing the cells, any more or less N than a stoichiometric face has was priced at whichever end of the semiconductor's range of chemical potentials favours it least"], "electron_barrier_eV": 1.14, "hole_barrier_eV": 2.01, "hse06_band_gap_eV": 3.15, "interface_energy_J_per_m2": 0.78, "interface_energy_with_no_reservoir_J_per_m2": 0.86, "values_are": "means over the cells", "cells_without_a_result": 0, "barrier_standard_error_eV": 0.27, "barrier_standard_error_is": "from the 0.27 eV by which such a contact's cells usually scatter", "chemical_potentials_against_the_elements_eV": {"Ga": -0.65, "N": -0.65, "La": -1.84, "Te": -1.84}, "cells": [{"contact_face": "(100)", "contact_strains_percent": [6.6, -1.8], "area_angstrom2": 66.2, "formula": "Ga61La15N62Te15", "electron_barrier_eV": 1.14, "hole_barrier_eV": 2.01, "interface_energy_J_per_m2": 0.78, "k_mesh": [4, 4, 1], "largest_force_eV_per_angstrom": 0.103, "relaxation_settled": true, "thickest_mixed_layer_angstrom": 0.0, "contact_atoms": 30, "contact_atoms_over_3.6_angstrom_from_the_semiconductors": 18, "structure_from_the_learned_potential": {"lattice_angstrom": [[-6.377, 0.0, 0.0], [-3.188, -10.388, 0.0], [-2.141, 3.575, 38.49]], "species": ["Te", "Te", "Te", "La", "La", "La", "N", "N", "Ga", "Ga", "N", "N", "N", "N", "Ga", "Ga", "Ga", "Ga", "Ga", "Ga", "N", "N", "Ga", "Ga", "N", "N", "N", "N", "N", "Ga", "Ga", "N", "Ga", "Ga", "Ga", "N", "Ga", "N", "Ga", "N", "Ga", "N", "Ga", "N", "Ga", "N", "Ga", "N", "Ga", "N", "Ga", "N", "Ga", "N", "Ga", "N", "Ga", "N", "Ga", "N", "Ga", "N", "Ga", "N", "Ga", "N", "Ga", "N", "Ga", "N", "Ga", "N", "Ga", "N", "Ga", "N", "Ga", "N", "Ga", "N", "Ga", "N", "Ga", "N", "Ga", "N", "Ga", "N", "Ga", "N", "Ga", "N", "Ga", "N", "Ga", "N", "Ga", "N", "Ga", "Ga", "Ga", "Ga", "N", "N", "N", "N", "Ga", "Ga", "N", "N", "Ga", "Ga", "N", "N", "Ga", "Ga", "N", "N", "N", "N", "Ga", "Ga", "Ga", "Ga", "Ga", "N", "N", "N", "N", "La", "La", "La", "Te", "Te", "Te", "La", "La", "La", "Te", "Te", "Te", "La", "La", "La", "Te", "Te", "Te", "La", "La", "La", "Te", "Te", "Te"], "cartesian_positions_angstrom": [[-4.777, -7.657, -13.264], [-4.789, -0.335, -12.726], [-1.578, -4.285, -12.677], [-7.967, -7.527, -12.545], [-4.779, -5.271, -10.818], [-4.786, -10.084, -10.8], [-7.974, -7.121, -10.209], [-4.787, -7.488, -10.108], [-7.97, -5.214, -9.93], [-4.791, -0.559, -9.809], [-6.383, -4.488, -9.221], [-3.179, -4.486, -9.222], [-6.486, -9.827, -9.21], [-3.093, -9.824, -9.208], [-2.938, -2.526, -9.202], [-6.602, -2.525, -9.2], [-6.42, -7.867, -9.179], [-3.152, -7.865, -9.181], [-6.364, -5.182, -7.371], [-3.2, -5.181, -7.371], [-6.396, -7.147, -7.374], [-3.172, -7.147, -7.375], [-3.186, -0.002, -7.339], [-6.383, -0.001, -7.337], [-3.18, -1.959, -7.332], [-6.386, -1.958, -7.327], [-4.783, -4.56, -6.449], [-1.594, -4.563, -6.444], [-4.785, -9.732, -6.444], [-4.783, -7.775, -6.456], [-4.782, -2.602, -6.446], [-7.973, -9.75, -6.418], [-7.972, -7.792, -6.425], [-1.594, -2.606, -6.402], [-1.594, -5.195, -4.597], [-7.972, -7.148, -4.597], [-4.782, -5.193, -4.596], [-4.783, -7.15, -4.612], [-7.971, -10.394, -4.589], [-4.783, -1.963, -4.602], [-4.783, -10.379, -4.595], [-1.595, -1.949, -4.585], [-3.188, -7.789, -3.682], [-3.188, -9.746, -3.682], [-6.377, -7.789, -3.682], [-6.377, -9.746, -3.682], [-6.377, -2.595, -3.682], [-6.377, -4.552, -3.682], [-3.188, -2.595, -3.682], [-3.188, -4.552, -3.682], [-6.377, -5.192, -1.841], [-6.377, -7.148, -1.841], [-3.188, -5.192, -1.841], [-3.188, -7.148, -1.841], [-6.377, -10.386, -1.841], [-3.188, -1.955, -1.841], [-3.188, -10.386, -1.841], [-6.377, -1.955, -1.841], [-7.971, -7.789, -0.92], [-7.971, -9.746, -0.92], [-4.783, -7.789, -0.92], [-4.783, -9.746, -0.92], [-4.783, -2.595, -0.92], [-4.783, -4.552, -0.92], [-1.594, -2.595, -0.92], [-1.594, -4.552, -0.92], [-4.783, -5.192, 0.92], [-4.783, -7.148, 0.92], [-1.594, -5.192, 0.92], [-7.971, -7.148, 0.92], [-4.783, -10.386, 0.92], [-1.594, -1.955, 0.92], [-7.971, -10.386, 0.92], [-4.783, -1.955, 0.92], [-6.377, -7.789, 1.841], [-6.377, -9.746, 1.841], [-3.188, -7.789, 1.841], [-3.188, -9.746, 1.841], [-3.188, -2.595, 1.841], [-3.188, -4.552, 1.841], [-6.377, -2.595, 1.841], [-6.377, -4.552, 1.841], [-3.188, -5.192, 3.682], [-3.188, -7.148, 3.682], [-6.377, -5.192, 3.682], [-6.377, -7.148, 3.682], [-3.188, -10.386, 3.682], [-6.377, -1.955, 3.682], [-6.377, -10.386, 3.682], [-3.188, -1.955, 3.682], [-4.783, -7.793, 4.588], [-4.79, -9.749, 4.611], [-7.966, -7.787, 4.59], [-7.968, -9.746, 4.608], [-1.595, -2.598, 4.569], [-1.591, -4.551, 4.612], [-4.783, -2.597, 4.575], [-4.787, -4.549, 4.606], [-4.792, -5.212, 6.423], [-4.767, 0.02, 6.437], [-7.958, -5.201, 6.436], [-1.628, 0.02, 6.446], [-1.6, -1.944, 6.426], [-4.776, -7.161, 6.439], [-7.944, -7.15, 6.452], [-4.787, -1.944, 6.443], [-6.39, -2.619, 7.265], [-3.185, -2.604, 7.28], [-3.196, -9.744, 7.319], [-3.196, -4.551, 7.333], [-3.16, -7.787, 7.333], [-6.365, -7.797, 7.375], [-6.37, -4.557, 7.401], [-6.394, -9.76, 7.446], [-6.375, 0.04, 9.112], [-3.205, -5.248, 9.123], [-3.164, -1.951, 9.204], [-3.141, -7.164, 9.194], [-6.25, -7.125, 9.232], [-6.429, -1.957, 9.21], [-6.33, -5.194, 9.262], [-3.261, 0.023, 9.347], [-4.794, -2.655, 9.814], [-1.603, -2.819, 9.892], [-4.689, -7.92, 9.929], [-4.761, -9.811, 10.16], [-1.662, -4.68, 10.138], [-4.714, -4.502, 10.173], [-8.117, -9.869, 10.272], [-7.84, -7.617, 10.858], [-0.339, -0.23, 12.136], [-3.598, -4.272, 12.35], [-4.28, -7.426, 12.798], [-3.551, -0.988, 12.922], [-6.78, -3.464, 12.881], [-3.675, -0.603, 16.008], [-3.78, -7.466, 16.049], [-6.887, -4.074, 15.926], [-6.974, -7.531, 15.939], [-3.695, -4.125, 15.827], [-0.481, -0.442, 15.849], [-0.525, -0.708, 19.11], [-6.919, -7.299, 19.183], [-3.719, -3.997, 19.111], [-3.73, -7.489, 19.3], [-6.906, -3.999, 19.055], [-3.712, -0.522, 19.293], [-3.723, -0.567, 22.628], [-3.729, -7.456, 22.642], [-6.907, -3.96, 22.181], [-6.914, -7.526, 22.439], [-3.718, -3.996, 22.411], [-0.531, -0.492, 22.394]]}, "structure_relaxed_in_r2scan": {"lattice_angstrom": [[-6.377, 0.0, 0.0], [-3.188, -10.388, 0.0], [-2.155, 3.458, 38.582]], "species": ["Te", "Te", "Te", "La", "La", "La", "N", "N", "Ga", "Ga", "N", "N", "N", "N", "Ga", "Ga", "Ga", "Ga", "Ga", "Ga", "N", "N", "Ga", "Ga", "N", "N", "N", "N", "N", "Ga", "Ga", "N", "Ga", "Ga", "Ga", "N", "Ga", "N", "Ga", "N", "Ga", "N", "Ga", "N", "Ga", "N", "Ga", "N", "Ga", "N", "Ga", "N", "Ga", "N", "Ga", "N", "Ga", "N", "Ga", "N", "Ga", "N", "Ga", "N", "Ga", "N", "Ga", "N", "Ga", "N", "Ga", "N", "Ga", "N", "Ga", "N", "Ga", "N", "Ga", "N", "Ga", "N", "Ga", "N", "Ga", "N", "Ga", "N", "Ga", "N", "Ga", "N", "Ga", "N", "Ga", "N", "Ga", "N", "Ga", "Ga", "Ga", "Ga", "N", "N", "N", "N", "Ga", "Ga", "N", "N", "Ga", "Ga", "N", "N", "Ga", "Ga", "N", "N", "N", "N", "Ga", "Ga", "Ga", "Ga", "Ga", "N", "N", "N", "N", "La", "La", "La", "Te", "Te", "Te", "La", "La", "La", "Te", "Te", "Te", "La", "La", "La", "Te", "Te", "Te", "La", "La", "La", "Te", "Te", "Te"], "cartesian_positions_angstrom": [[-4.78, -7.612, -13.229], [-4.786, -0.312, -12.655], [-1.596, -4.251, -12.624], [-7.969, -7.486, -12.633], [-4.782, -5.264, -10.841], [-4.783, -9.966, -10.863], [-7.971, -7.117, -10.217], [-4.783, -7.435, -10.064], [-7.971, -5.186, -10.014], [-4.785, -0.447, -9.891], [-6.394, -4.481, -9.209], [-3.17, -4.481, -9.208], [-6.468, -9.803, -9.208], [-3.1, -9.802, -9.207], [-2.993, -2.534, -9.181], [-6.565, -2.534, -9.181], [-6.431, -7.832, -9.184], [-3.135, -7.831, -9.184], [-6.371, -5.18, -7.38], [-3.194, -5.18, -7.38], [-6.398, -7.142, -7.36], [-3.168, -7.142, -7.36], [-3.185, 0.006, -7.356], [-6.381, 0.006, -7.355], [-3.18, -1.954, -7.32], [-6.384, -1.953, -7.32], [-4.783, -4.554, -6.451], [-1.594, -4.555, -6.439], [-4.783, -9.728, -6.45], [-4.783, -7.772, -6.46], [-4.782, -2.6, -6.438], [-7.971, -9.744, -6.425], [-7.971, -7.789, -6.42], [-1.594, -2.604, -6.401], [-1.594, -5.194, -4.6], [-7.971, -7.145, -4.588], [-4.783, -5.191, -4.603], [-4.783, -7.147, -4.61], [-7.971, -10.388, -4.598], [-4.783, -1.958, -4.597], [-4.783, -10.375, -4.604], [-1.594, -1.945, -4.584], [-3.188, -7.789, -3.682], [-3.188, -9.746, -3.682], [-6.377, -7.789, -3.682], [-6.377, -9.746, -3.682], [-6.377, -2.595, -3.682], [-6.377, -4.552, -3.682], [-3.188, -2.595, -3.682], [-3.188, -4.552, -3.682], [-6.377, -5.192, -1.841], [-6.377, -7.148, -1.841], [-3.188, -5.192, -1.841], [-3.188, -7.148, -1.841], [-6.377, -10.386, -1.841], [-3.188, -1.955, -1.841], [-3.188, -10.386, -1.841], [-6.377, -1.955, -1.841], [-7.971, -7.789, -0.92], [-7.971, -9.746, -0.92], [-4.783, -7.789, -0.92], [-4.783, -9.746, -0.92], [-4.783, -2.595, -0.92], [-4.783, -4.552, -0.92], [-1.594, -2.595, -0.92], [-1.594, -4.552, -0.92], [-4.783, -5.192, 0.92], [-4.783, -7.148, 0.92], [-1.594, -5.192, 0.92], [-7.971, -7.148, 0.92], [-4.783, -10.386, 0.92], [-1.594, -1.955, 0.92], [-7.971, -10.386, 0.92], [-4.783, -1.955, 0.92], [-6.377, -7.789, 1.841], [-6.377, -9.746, 1.841], [-3.188, -7.789, 1.841], [-3.188, -9.746, 1.841], [-3.188, -2.595, 1.841], [-3.188, -4.552, 1.841], [-6.377, -2.595, 1.841], [-6.377, -4.552, 1.841], [-3.188, -5.192, 3.682], [-3.188, -7.148, 3.682], [-6.377, -5.192, 3.682], [-6.377, -7.148, 3.682], [-3.188, -10.386, 3.682], [-6.377, -1.955, 3.682], [-6.377, -10.386, 3.682], [-3.188, -1.955, 3.682], [-4.784, -7.79, 4.603], [-4.789, -9.745, 4.593], [-7.966, -7.787, 4.606], [-7.968, -9.744, 4.594], [-1.594, -2.599, 4.582], [-1.589, -4.553, 4.602], [-4.786, -2.6, 4.593], [-4.787, -4.553, 4.598], [-4.795, -5.204, 6.442], [-4.77, 0.013, 6.436], [-7.956, -5.196, 6.45], [-1.625, 0.022, 6.441], [-1.602, -1.941, 6.41], [-4.775, -7.156, 6.436], [-7.943, -7.146, 6.45], [-4.801, -1.95, 6.429], [-6.414, -2.614, 7.313], [-3.18, -2.601, 7.299], [-3.197, -9.736, 7.295], [-3.192, -4.551, 7.314], [-3.161, -7.781, 7.356], [-6.363, -7.781, 7.403], [-6.372, -4.557, 7.401], [-6.391, -9.741, 7.402], [-6.367, 0.028, 9.103], [-3.181, -5.22, 9.144], [-3.182, -1.946, 9.13], [-3.141, -7.154, 9.187], [-6.242, -7.109, 9.238], [-6.448, -1.958, 9.193], [-6.356, -5.16, 9.318], [-3.253, 0.003, 9.304], [-4.799, -2.645, 9.748], [-1.644, -2.684, 10.189], [-4.679, -7.911, 9.964], [-4.761, -9.81, 10.12], [-1.663, -4.655, 10.143], [-4.7, -4.473, 10.163], [-8.087, -9.842, 10.179], [-7.838, -7.685, 10.877], [-0.548, -0.486, 12.11], [-3.415, -4.175, 12.289], [-4.248, -7.436, 12.801], [-3.694, -0.96, 12.977], [-6.619, -3.689, 13.054], [-3.744, -0.771, 16.064], [-3.809, -7.521, 16.048], [-6.899, -4.119, 16.047], [-7.006, -7.626, 16.05], [-3.692, -4.181, 15.914], [-0.559, -0.544, 15.979], [-0.537, -0.894, 19.276], [-6.955, -7.315, 19.322], [-3.76, -4.151, 19.266], [-3.768, -7.648, 19.306], [-6.944, -4.111, 19.161], [-3.728, -0.615, 19.35], [-3.758, -0.723, 22.6], [-3.765, -7.468, 22.565], [-6.93, -4.143, 22.257], [-6.955, -7.645, 22.589], [-3.741, -4.088, 22.559], [-0.566, -0.592, 22.551]]}}], "notes_on_the_results": {"notes": ["the search could add or remove atoms at the chemical potentials given, as if from a reservoir, and the interface energy includes what that gained; had the two crystals been their only source, with pure elements left over, the same cells would give 0.86 J/m², or less if those elements reacted in turn"]}, "run_times": ["structure search with the learned potential PET-MAD (153 atoms): 574 s on 16 vCPUs (AMD EPYC).", "r²SCAN relaxation in our DFT code (153 atoms): 446 s on 16 vCPUs (Intel Xeon).", "r²SCAN single point in our DFT code (153 atoms): 1,166 s on 16 vCPUs (Intel Xeon)."]}